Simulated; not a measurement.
{"material": "amorphous Si oxynitride with 83% N", "nominal_atomic_percent": {"N": 48.61, "O": 9.96, "Si": 41.43}, "how_its_cells_were_made": "The learned potential PET-MAD-S 1.6 cooled 6 melts of about 99 atoms (starting temperature 3600 to 4100 K) at 79 to 91 K/ps, with its pressure corrected to DFT's, to 45% of their starting temperature, and then to 300 K in a few ps. VASP, in r²SCAN+rVV10 without spin, then relaxed each glass's atoms and volume at 0 K. Springs kept the hot anions from pairing. So fast a quench leaves more disorder than a real glass has, and the composition may really crystallise or unmix.", "cell": "Number 4 of 6. One cell's values scatter about the glass's.", "atoms_in_the_cell": {"N": 48, "O": 10, "Si": 41}, "structure": {"method": "A learned potential's quench, last relaxed in r²SCAN+rVV10 by our DFT code.", "cubic_cell_side_angstrom": 10.411, "positions_angstrom": {"N": [[3.43, 2.41, 6.08], [0.57, 3.46, 3.12], [2.57, 5.28, 2.98], [3.82, 0.43, 0.76], [2.93, 3.4, 0.83], [5.87, 1.0, 6.17], [10.39, 9.04, 3.95], [2.08, 6.44, 8.56], [5.92, 3.4, 10.24], [0.66, 9.09, 7.32], [4.05, 2.25, 3.11], [1.7, 7.35, 5.67], [8.8, 7.34, 1.78], [0.47, 4.12, 9.64], [4.66, 6.93, 7.76], [8.6, 2.25, 10.29], [2.12, 9.69, 9.77], [6.07, 3.32, 4.7], [7.58, 10.16, 3.66], [6.99, 5.82, 8.77], [6.37, 6.25, 1.01], [2.11, 8.08, 3.22], [6.2, 8.72, 6.28], [5.09, 4.3, 2.4], [7.43, 5.41, 3.45], [9.84, 10.33, 8.96], [5.03, 9.55, 8.78], [7.61, 8.51, 9.87], [0.89, 1.56, 0.08], [6.78, 5.85, 6.06], [4.47, 5.31, 9.82], [6.95, 2.05, 2.15], [4.03, 7.85, 0.12], [4.84, 7.01, 2.83], [3.03, 3.19, 8.81], [8.52, 7.81, 7.39], [0.5, 2.58, 5.88], [4.59, 10.06, 3.51], [0.3, 5.3, 7.16], [10.28, 6.15, 3.81], [8.19, 7.76, 4.59], [6.41, 8.87, 1.69], [8.7, 10.12, 6.05], [8.87, 3.88, 5.28], [9.71, 6.67, 9.56], [1.92, 0.0, 5.17], [1.97, 0.38, 2.39], [8.89, 10.39, 1.3]], "O": [[0.47, 5.66, 1.36], [7.46, 10.4, 8.05], [3.38, 9.09, 6.9], [8.93, 3.6, 8.03], [6.48, 0.67, 10.33], [9.33, 1.56, 3.66], [5.1, 4.16, 7.34], [2.85, 4.95, 6.41], [8.55, 4.76, 0.37], [1.76, 1.04, 7.67]], "Si": [[6.18, 5.17, 10.13], [8.84, 9.37, 4.55], [5.34, 7.6, 1.21], [1.72, 3.04, 10.03], [7.0, 10.31, 6.46], [0.54, 5.69, 8.84], [3.43, 3.81, 2.42], [5.82, 5.66, 7.48], [9.47, 6.13, 0.74], [9.21, 3.68, 9.65], [3.69, 6.66, 9.2], [8.06, 8.78, 1.1], [6.62, 9.85, 9.3], [0.78, 7.5, 4.21], [5.06, 2.21, 5.58], [5.99, 5.68, 2.56], [3.2, 6.85, 3.03], [0.81, 5.03, 2.85], [9.37, 9.39, 7.5], [1.51, 9.78, 3.62], [1.89, 1.52, 6.11], [2.05, 0.43, 0.68], [8.24, 0.97, 2.65], [4.85, 8.58, 7.33], [9.62, 0.87, 10.35], [1.09, 10.22, 8.52], [6.07, 9.63, 3.13], [10.06, 2.88, 4.35], [1.78, 6.08, 6.82], [3.73, 0.65, 2.51], [3.5, 3.69, 7.22], [5.71, 2.87, 3.07], [8.17, 7.15, 8.89], [6.94, 2.14, 0.39], [1.93, 8.99, 6.24], [8.66, 6.65, 3.4], [9.89, 3.84, 6.69], [3.83, 9.53, 10.02], [7.31, 4.54, 4.98], [7.42, 7.47, 6.07], [4.16, 3.67, 10.03]]}}, "density": {"method": "The volume that VASP's r²SCAN+rVV10 gave after the learned potential's quench.", "known_error": "It was 4% from the measured density (root mean square) in 45 oxide glasses and dense films.", "g_per_cm3": 2.92}, "thermal_conductivity": {"method": "Calculated by the harmonic theory of Allen and Feldman, in r²SCAN+rVV10 without spin, by our plane-wave PAW DFT code. That relaxed the cell's atoms again at its volume, to 0.003 eV/Å, and found its force constants by perturbation theory, at 500 eV and Γ. They were interpolated to 4×4×4 wavevectors, with the long-ranged forces of the Born charges. A mode's diffusivity sums its couplings to the others by the heat flux, and we gave that sum's delta function a Gaussian's standard deviation of 1.9 meV, which is four spacings of the lower half of the modes. The modes have Bose–Einstein statistics, and the structure is frozen at every temperature. Anharmonicity, the long free paths of sound waves, any electrons' heat and a film's interfaces are left out.", "known_error": "It usually reads low, and it failed its check on films. For about 55 bulk oxide glasses at room temperature, it gave a median 0.8 of the measured value, and 0.65 to 1.1 for eight in ten. About a quarter of those were measured as diffusivities, which we multiplied by our own heat capacities. For 19 oxide and nitride films the median was 0.8 too, but that range was 0.5 to 1.6, and it predicted the changes between one laboratory's films no better than assuming none. In–Zn and In–Ga–Zn oxides read 0.45 to 0.75, and no oxide of Hf or Zr could be checked. Other temperatures are nearly unchecked, and the cold values can be much lower still, as Si₃N₄'s was at 100 K.", "cautions": ["Some of these results are doubtful; see the notes after them."], "at_300_k_w_per_m_k": 1.31, "along_x_y_and_z_at_300_k_w_per_m_k": [1.44, 1.26, 1.23], "by_temperature_w_per_m_k": {"100 K": 0.468, "150 K": 0.766, "200 K": 0.999, "250 K": 1.17, "300 K": 1.31, "400 K": 1.49, "500 K": 1.6, "600 K": 1.67}, "notes_on_the_results": {"cautions": ["In this cell, halving or doubling the Gaussian changes the value at 100 K by 12%."]}}, "dielectric_response": {"method": "Perturbation theory in r²SCAN+rVV10 by our DFT code, on a shifted 2×2×2 mesh, with the ions' part from the harmonic modes at Γ. One soft mode can dominate that part in a cell.", "known_error": "These weren't themselves checked against measurements. In 356 oxide cells both constants were a median 2% above those of a method in VASP, whose static constant erred by about 25% against measured oxides. That one was 1.6 to 1.8 times too high for five of nine films with much La or Zr, and only 0.4 to 0.6 of the four highest measured constants, those of Nb₂O₅, SrTa₂O₆, LaLuO₃ and a bismuth borate.", "electronic_dielectric_constant": 3.75, "static_dielectric_constant": 8.24, "mean_born_charges_e": {"N": -2.37, "O": -2.03, "Si": 3.27}}, "run_times": ["r²SCAN+rVV10 relaxation, perturbation theory with a field and Allen–Feldman sums in our DFT code (99 atoms): 345 s on 16 vCPUs (AMD EPYC)."]}